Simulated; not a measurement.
{"material": "amorphous Ge₃₂As₂₄Te₄₄", "nominal_atomic_percent": {"As": 24.0, "Ge": 32.0, "Te": 44.0}, "how_its_cells_were_made": "A learned potential (a NEP) cooled 6 melts of about 100 atoms (starting temperature 1200 K) at 0.7 K/ps, under 0.3 GPa, and another, PET-MAD, annealed them. VASP, in r²SCAN+rVV10 without spin, then relaxed each glass's atoms and volume at 0 K. The melts were cooled under a load, which was chosen to bring six trial glasses near their measured densities. So fast a quench leaves more disorder than a real glass has, and the composition may really crystallise or unmix.", "cell": "Number 1 of 6. One cell's values scatter about the glass's.", "atoms_in_the_cell": {"As": 24, "Ge": 32, "Te": 44}, "structure": {"method": "A learned potential's quench, last relaxed in r²SCAN+rVV10 by our DFT code.", "cubic_cell_side_angstrom": 14.566, "positions_angstrom": {"As": [[4.82, 9.26, 8.24], [7.92, 10.36, 9.53], [8.43, 10.84, 1.59], [6.93, 4.86, 6.08], [10.25, 13.92, 3.8], [6.28, 4.01, 0.5], [2.02, 14.14, 7.74], [7.28, 3.98, 8.34], [11.26, 10.0, 4.24], [10.95, 12.79, 9.57], [12.99, 0.01, 7.3], [2.39, 9.07, 8.43], [9.86, 2.31, 14.52], [9.63, 0.29, 9.98], [10.39, 9.41, 1.94], [9.92, 11.9, 5.13], [7.57, 5.09, 13.2], [0.16, 0.53, 9.05], [5.38, 7.63, 11.09], [4.91, 8.76, 5.78], [8.53, 2.95, 12.52], [10.19, 3.69, 10.88], [0.91, 5.95, 3.14], [14.34, 0.24, 5.2]], "Ge": [[5.61, 5.27, 11.7], [3.39, 1.78, 7.67], [7.87, 11.09, 3.98], [3.13, 7.79, 12.22], [4.85, 11.67, 7.81], [3.83, 3.65, 2.21], [14.21, 7.21, 14.3], [12.73, 13.86, 3.54], [9.39, 13.14, 1.56], [1.48, 4.46, 11.04], [1.64, 10.49, 6.57], [11.73, 8.82, 10.65], [4.89, 6.24, 6.1], [9.88, 4.52, 4.68], [5.16, 4.18, 9.54], [12.18, 10.75, 0.87], [5.47, 10.98, 11.99], [13.66, 2.71, 5.01], [10.49, 5.63, 7.91], [4.75, 11.82, 1.77], [2.0, 9.5, 2.24], [12.69, 2.45, 7.19], [9.33, 11.68, 11.07], [13.78, 10.6, 9.89], [12.17, 4.95, 11.65], [11.84, 5.0, 1.17], [8.31, 0.38, 0.1], [1.4, 1.33, 2.35], [1.75, 10.77, 10.1], [8.38, 3.5, 1.58], [0.92, 13.21, 14.55], [5.99, 2.73, 5.17]], "Te": [[2.19, 12.35, 2.37], [3.5, 6.79, 0.05], [13.41, 11.26, 3.31], [4.1, 1.99, 10.35], [12.72, 6.02, 9.26], [10.17, 9.45, 8.48], [11.76, 2.93, 3.3], [3.55, 12.12, 5.6], [2.78, 10.38, 12.55], [13.67, 0.33, 1.28], [8.09, 13.94, 12.01], [4.75, 9.28, 2.18], [1.49, 8.61, 4.81], [1.06, 3.94, 1.48], [9.38, 5.84, 2.13], [3.29, 12.96, 9.71], [3.41, 5.56, 8.16], [8.21, 6.42, 9.01], [13.08, 7.01, 2.48], [0.3, 3.16, 8.47], [6.23, 13.13, 3.6], [10.18, 3.02, 7.3], [6.46, 8.79, 13.12], [11.29, 12.94, 14.37], [10.18, 9.83, 12.62], [0.75, 7.13, 11.38], [7.54, 8.93, 5.44], [3.48, 4.42, 13.09], [5.47, 12.75, 14.01], [3.69, 1.89, 4.22], [7.32, 12.45, 8.0], [0.72, 4.71, 5.43], [4.41, 5.94, 3.51], [13.77, 11.16, 7.22], [11.23, 6.69, 5.69], [11.65, 1.52, 11.03], [2.26, 0.98, 14.38], [11.64, 6.83, 13.38], [14.09, 9.92, 13.95], [8.06, 1.96, 3.68], [5.86, 1.44, 14.55], [14.05, 3.42, 12.6], [13.06, 12.84, 11.14], [6.08, 1.09, 7.19]]}}, "density": {"method": "The volume that VASP's r²SCAN+rVV10 gave after the learned potential's quench.", "known_error": "It was about 4% under the measured density in 32 chalcogenide glasses and films.", "g_per_cm3": 5.23}, "thermal_conductivity": {"method": "Calculated by the harmonic theory of Allen and Feldman, in r²SCAN+rVV10 without spin, by our plane-wave PAW DFT code. That relaxed the cell's atoms again at its volume, to 0.003 eV/Å, and found its force constants by perturbation theory, at 300 eV and Γ. They were interpolated to 4×4×4 wavevectors. The long-ranged forces of the Born charges are left out in this cell, where the filled and empty levels at that k-point, which may be a defect's, lie within 0.5 eV, and the levels there are smeared by 0.05 eV. A mode's diffusivity sums its couplings to the others by the heat flux, and we gave that sum's delta function a Gaussian's standard deviation of 0.36 meV, which is four spacings of the lower half of the modes. The modes have Bose–Einstein statistics, and the structure is frozen at every temperature. Anharmonicity, the long free paths of sound waves, any electrons' heat and a film's interfaces are left out.", "known_error": "It usually reads low, and it failed its check on changes. For about 35 chalcogenide glasses and films at room temperature, it gave a median of about 0.75 of the measured value, and 0.6 to 1.15 for eight in ten. Most bulk selenides read about 0.7, as did Ge₂Sb₂Te₅, the best-measured film, while one laboratory's films and two Te-rich glasses mostly read high. It followed the changes among bulk Ge–Ga–Se glasses, but among like tellurides it did worse than assuming none. Other temperatures are unchecked, and many such glasses soften or crystallise below 600 K.", "at_300_k_w_per_m_k": 0.138, "along_x_y_and_z_at_300_k_w_per_m_k": [0.148, 0.134, 0.133], "by_temperature_w_per_m_k": {"100 K": 0.129, "150 K": 0.134, "200 K": 0.137, "250 K": 0.138, "300 K": 0.138, "400 K": 0.139, "500 K": 0.139, "600 K": 0.139}}, "run_times": ["r²SCAN+rVV10 relaxation, perturbation theory and Allen–Feldman sums in our DFT code (100 atoms): 971 s on 16 vCPUs (AMD EPYC)."]}